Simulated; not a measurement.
{"formula": "Hf3Ru2", "space_group": "P4/mmm", "property": "orbital make-up of the electronic states", "method": {"name": "r²SCAN, with Löwdin's projections of the states", "program": "our DFT code", "known_error": "In our tests on 61 crystals, our DFT code and VASP agreed within 0.05 eV on a centre and 1 point on a share nine times in ten, but another choice of orbitals often changes a share by 10 to 60% of itself, and typically moves a centre by 0.1 eV, or by 0.3 for an early metal's d and 0.7 for a metal's p."}, "notes": ["Our DFT code projects the states on free atoms' orbitals, made orthogonal by Löwdin's method, and our own script averages over energy, so counts and shares are approximate.", "A shell's centre is the mean energy of the middle 80% of its filled states, over all its element's atoms, and its marks are the means around their 10% and 90% points. Its count includes its share of the bonds, so a formally empty shell has one too.", "Energies are from the Fermi level, and states are counted down to −12 eV, or −17 for Hf 5d. A shell may have gaps between its marks, so its centre is a mean and needn't be a level. Weight in a distant band can pull a mark far out, and the centre too.", "Densities of states are of both spins, and are converged to about 5%, except beside narrow peaks and in dips. Those at the Fermi level are averaged over about 0.1 eV, so beside a steep edge they take in its tail.", "The rest of the states lies in shells that aren't named, such as most elements' outer s, or in no orbital, as between the atoms. Most metals' empty p shells aren't projected on, so their neighbours' counts and shares take in part of that weight.", "These states are calculated without spin–orbit coupling, which would split Hf 5d."], "values": {"filled_shells": {"Hf 5d": {"electrons_per_atom": 2.9, "centre_eV": -2.41, "lower_mark_eV": -4.4, "upper_mark_eV": -0.5}, "Ru 4d": {"electrons_per_atom": 7.4, "centre_eV": -2.78, "lower_mark_eV": -4.3, "upper_mark_eV": -1.5}}, "states_at_the_fermi_level_per_eV_per_atom": 0.47, "mean_states_per_eV_per_atom_in_ranges_from_the_fermi_level": {"−1.5 to 0 eV": 0.67, "−0.3 to 0 eV": 0.52, "0 to 0.3 eV": 0.39, "0 to 1.5 eV": 0.7}, "shares_at_the_fermi_level_percent": {"Hf 5d": 69, "Ru 4d": 15, "the rest": 17}, "states_at_the_fermi_level_per_eV_per_atom_of_its_element": {"Hf 5d": 0.53, "Ru 4d": 0.17}}, "structure": {"cell": {"a": 3.232, "c": 17.114}, "sites": [["Hf", "1a", 0, 0, 0], ["Hf", "1d", 0.5, 0.5, 0.5], ["Hf", "2g", 0, 0, 0.1892], ["Hf", "2g", 0, 0, 0.3776], ["Ru", "2h", 0.5, 0.5, 0.0943], ["Ru", "2h", 0.5, 0.5, 0.2827]], "relaxed_in": "r²SCAN", "starting_structure": "a calculated one from the Alexandria database"}, "ground_state": {"method": "r²SCAN", "program": "our DFT code", "energy_above_hull_meV_per_atom": 24, "magnetic_order": "none"}, "notes_on_the_results": {"notes": ["Within 1.5 eV of the Fermi level the density of states, per eV and atom and averaged over about 0.1 eV, is highest (1.26) at −1.40 eV. Within 1.5 eV of the Fermi level it is lowest (0.35) at +0.15 eV."]}, "run_times": {"this_property": ["Our DFT code, r²SCAN single point with density of states (10 atoms, 363 k-points, 1,600-point k-mesh for the density of states): 27 s on 16 vCPUs (AMD EPYC)."]}}